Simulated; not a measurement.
{"subject": "A step of wet etching: the Si–N bond of Si(NHSiH₃)(NH₂)₂–NH₂, attacked in water by H₂F₃⁻, with 3 further water molecules", "context": "The cluster is a free molecule that stands for one site of silicon nitride, with no lattice to hold it. The etchant is met in concentrated HF. Clusters and etchants are crossed systematically, so this needn't be a workable etch, and one step's rate isn't a film's etch rate.", "cluster_smiles": "N[Si:1](N)(N[SiH3])[NH2:2]", "etchant_smiles": "[F-:3].F.F", "numbered_atoms": "1 is the centre, 2 leaves it, and 3 or an atom like it attacks. Protons on N, O, S and halogens are free to move, so the names are of the starting forms.", "total_charge": -1, "method": {"search": "A learned potential (OrbMol-v2), with a correction for the solvent that we fitted to DFT, searched at random for the complexes, intermediates and saddles, with protons passing directly or by way of the other molecules. It kept only paths on which the named etchant breaks the named bond, though a water may bind the centre too, and which leave the cluster's other bonds whole. So an attack by another of the molecules, on another bond or on a capping group may be faster. Most of that search ran on a quicker network that we taught to copy the potential, which then refined the lowest. All structures are closed shells, so no path by way of radicals, or of the solid's own electrons and holes, was searched.", "structures_and_vibrations": "B3LYP-D4 in PySCF, in a C-PCM continuum of water with SMD's radii (but at least 2 Å for metals), then converged the lowest candidates, followed each saddle downhill to both its ends by relaxations in short steps, and gave the vibrations, by differences of its forces. Its basis is def2-SVP on H to F, and def2-TZVP on heavier atoms without the main groups' f functions, with diffuse functions on N, chalcogens and halogens. Every structure, vibration and energy here is from DFT or beyond. ", "energies": "Final energies are single points by PySCF, in the def2-TZVPD basis with density fitting, in SMD's continuum of water at 25 °C, with SMD18's radii for Br and I and at least 2 Å for each metal. Elements past Kr have def2's scalar-relativistic core potentials, and there is no other relativity, no spin–orbit coupling and no counterpoise correction. The second continuum is C-PCM, with 1.2 times the van der Waals radii (1.32 Å for H, and at least 2.4 Å for metals) and no surface tensions. The values in a vacuum are on the same structures. There most ions with two or more negative charges don't bind their last electrons, which only the basis holds in. CCSD(T) is a composite estimate of its basis limit in a vacuum, with ωB97M-V's solvation energy added: Hartree–Fock in quadruple zeta, MP2's correlation extrapolated from triple and quadruple zeta (both by PySCF), and Psi4's DLPNO-CCSD(T) less its local MP2 in triple zeta, with its normal cut-offs, but for a tight one on pairs and looser ones on triples. The bases are jun-cc-pV(n+d)Z for H, B to F and Al to Cl, cc-pwCVnZ for the d block, and aug-cc-pwCVnZ less its highest diffuse shell for the heavier p block, with core potentials from Cu on. The d block's outer cores and the heavier p block's d shells are correlated, and other cores are frozen. On 14 small reactions of ours, the local approximation was 0.014 eV (0.6% of their mean size) from canonical CCSD(T) on average, and at most 0.04 eV (3%), and bound every complex a little too weakly.", "charges_and_bond_orders": "Charges, Wiberg's bond orders (both in intrinsic atomic orbitals) and frontier levels are ωB97M-V's in SMD. Atoms are numbered by their lines in that point's own structure, and angles are in degrees.", "free_energies": "A free energy adds to each method's energy the zero-point and thermal terms of a rigid rotor and harmonic oscillator, with Grimme's free-rotor entropy for soft modes, at 1 mol/L. Each state is the lowest arrangement that was found for it, with no symmetry number or entropy of conformers, so values are for one bond. Changes of conformer and of hydrogen bonds, the moves of protons away from an intermediate's centre or within the reactants' and products' complexes, and a metal's uptake of water are all taken to be fast.", "barriers_and_rates": "The barrier is the largest rise in free energy along the path, from the separate reactants, their complex, or any intermediate that is reached before that rise's top. B3LYP-D4, with estimated thermal terms, judges which minima off the path are so reached. But where such a minimum seemed deep enough to raise the barrier, and its way in lay within about 30 kJ/mol of that top, ωB97M-V at 25 °C settles it for all methods. Every method's barrier is along the path that is lowest by ωB97M-V, which needn't be its own lowest. Rates are Eyring's, with no tunnelling or recrossing. The continuum is that of pure water at 25 °C at every temperature, which is a rough stand-in for a hot or concentrated bath, and its own entropy is counted in the energy. Bringing molecules together costs a gas's entropy here, so a barrier from the separate reactants probably grows too fast with temperature, by roughly 15 kJ/mol in 100 K, and these rates give no reliable activation energy."}, "known_errors": "These calculations missed their check against measurements, in every method. On 31 measured rates of molecules in water, ωB97M-V's barriers are 13 kJ/mol (17%) off on average, which is over a hundredfold in rate. It orders 49 of 53 clearly different pairs of molecules' rates rightly, but its differences are about as far off as the measured ones are large. Against 19 etch rates of Si, Ge and their compounds, each taken as one site's barrier, it's 27 kJ/mol (30%) off, and orders only 16 of 21 clear pairs rightly, so it doesn't predict selectivities. Its 22 activation energies are 30 kJ/mol (51%) too low on average. No molecule tested an oxidation, fluoride's attack on Si, or any bond of Si or Ge but Si–O, and nothing tested HfO₂, ZrO₂, a low-k film or any III–V compound but AlN. For Si–N bonds, ωB97M-V's barriers are 38 kJ/mol (40%) too low on average against six etch rates of silicon nitride, and they wrongly make it faster than silica in dilute HF. In our own tests, three new searches in place of the one, with an earlier and less thorough way of following them up, moved 102 barriers by 4 kJ/mol (6%) on average, 13 of them by over 10, and by at most 26. Converging and vibrating the structures again in a triple-zeta basis on every atom moved 21 smaller cases' barriers by 1.2 kJ/mol (1.4%) on average, and by at most 4. The forces leave out the grid's response. Adding it, on a finer grid, moved 34 structures' free energies by 0.3 kJ/mol on average (0.4% of a typical barrier), and by at most 3.", "separate_reactants": {"about": "The zero of every level is the cluster alone at 1 mol/L, and the etchant together with its waters at 1 mol/L, each in the continuum.", "cluster": {"centre": "Si2", "centre's_charge": 1.74, "centre's_neighbours": [{"atoms": "Si2–N4", "group": "NH₂, which leaves", "length_ang": 1.72, "bond_order": 0.81, "charge": -1.05, "hydrogen_bonds_accepted": 0}, {"atoms": "Si2–N1", "group": "NH₂", "length_ang": 1.723, "bond_order": 0.79, "charge": -1.05, "hydrogen_bonds_accepted": 0, "angle_from_the_leaving_atom": 123}, {"atoms": "Si2–N3", "group": "NH₂", "length_ang": 1.719, "bond_order": 0.81, "charge": -1.06, "hydrogen_bonds_accepted": 0, "angle_from_the_leaving_atom": 104}, {"atoms": "Si2–N5", "group": "NH(Si)", "length_ang": 1.733, "bond_order": 0.74, "charge": -1.2, "hydrogen_bonds_accepted": 0, "angle_from_the_leaving_atom": 104}], "highest_filled_eV": -9.282, "lowest_empty_eV": 0.824}, "etchant_with_its_waters": {"molecules": "HF₂⁻ + HF + 3 H₂O", "highest_filled_eV": -11.493}}, "mechanism": "associative: the centre takes a new group, and the bond breaks afterwards", "lowest_path_found": [{"point": "the reactants' complex", "molecules": "Si₂H₁₁N₄⁺ + HF₂⁻ + F⁻ + 3 H₂O", "free_energy_at_25_C_kJ_per_mol": {"ωB97M-V": -8.0, "PBE0-D3(BJ)": -9.1, "r²SCAN-D4": -15.7, "LC-ωPBE-D3(BJ)": -6.4, "ωB97M-V in C-PCM": 8.3}, "energy_without_thermal_terms_by_ωB97M-V_kJ_per_mol": -74.6, "centre": "Si2", "centre's_charge": 1.76, "centre's_neighbours": [{"atoms": "Si2–N6", "group": "NH₃, which leaves", "length_ang": 1.834, "bond_order": 0.56, "charge": -0.81, "hydrogen_bonds_accepted": 0}, {"atoms": "Si2–N1", "group": "NH₂", "length_ang": 1.697, "bond_order": 0.86, "charge": -1.06, "hydrogen_bonds_accepted": 0, "angle_from_the_leaving_atom": 101}, {"atoms": "Si2–N3", "group": "NH₂", "length_ang": 1.692, "bond_order": 0.88, "charge": -1.04, "hydrogen_bonds_accepted": 0, "angle_from_the_leaving_atom": 114}, {"atoms": "Si2–N4", "group": "NH(Si)", "length_ang": 1.706, "bond_order": 0.8, "charge": -1.21, "hydrogen_bonds_accepted": 0, "angle_from_the_leaving_atom": 102}]}, {"point": "saddle 1", "what": "Between the two ends of its descents, Si2–F9 forms.", "unstable_mode_per_cm": "115i", "that_mode_mostly_changes": ["Si2–F9"], "free_energy_at_25_C_kJ_per_mol": {"ωB97M-V": 11.2, "PBE0-D3(BJ)": 20.3, "r²SCAN-D4": 10.4, "LC-ωPBE-D3(BJ)": 15.9, "ωB97M-V in C-PCM": 34.9}, "energy_without_thermal_terms_by_ωB97M-V_kJ_per_mol": -62.7, "centre": "Si2", "centre's_charge": 1.75, "centre's_neighbours": [{"atoms": "Si2–N6", "group": "NH₂, which leaves", "length_ang": 1.723, "bond_order": 0.81, "charge": -1.06, "hydrogen_bonds_accepted": 0}, {"atoms": "Si2–N1", "group": "NH₂", "length_ang": 1.719, "bond_order": 0.81, "charge": -1.0, "hydrogen_bonds_accepted": 1, "angle_from_the_leaving_atom": 101}, {"atoms": "Si2–N3", "group": "NH₃", "length_ang": 1.862, "bond_order": 0.52, "charge": -0.78, "hydrogen_bonds_accepted": 0, "angle_from_the_leaving_atom": 104}, {"atoms": "Si2–N4", "group": "NH(Si)", "length_ang": 1.708, "bond_order": 0.82, "charge": -1.17, "hydrogen_bonds_accepted": 0, "angle_from_the_leaving_atom": 104}, {"atoms": "Si2–F9", "group": "F", "length_ang": 2.365, "bond_order": 0.14, "charge": -0.67, "hydrogen_bonds_accepted": 2, "angle_from_the_leaving_atom": 178}]}, {"point": "intermediate 1", "what": "an adduct", "molecules": "Si₂H₁₁N₄F + HF₂⁻ + 3 H₂O", "free_energy_at_25_C_kJ_per_mol": {"ωB97M-V": -47.8, "PBE0-D3(BJ)": -43.8, "r²SCAN-D4": -53.9, "LC-ωPBE-D3(BJ)": -44.5, "ωB97M-V in C-PCM": -30.5}, "energy_without_thermal_terms_by_ωB97M-V_kJ_per_mol": -129.9, "note": "It's the same molecule as intermediate 2, but for its conformer and any protons away from the centre, with a like group named as the one that leaves. So no saddle need be crossed between them.", "centre": "Si2", "centre's_charge": 1.76, "centre's_neighbours": [{"atoms": "Si2–N6", "group": "NH₂, which leaves", "length_ang": 1.758, "bond_order": 0.72, "charge": -1.0, "hydrogen_bonds_accepted": 1}, {"atoms": "Si2–N1", "group": "NH₃", "length_ang": 1.992, "bond_order": 0.43, "charge": -0.78, "hydrogen_bonds_accepted": 0, "angle_from_the_leaving_atom": 89}, {"atoms": "Si2–N3", "group": "NH₂", "length_ang": 1.752, "bond_order": 0.75, "charge": -1.01, "hydrogen_bonds_accepted": 1, "angle_from_the_leaving_atom": 120}, {"atoms": "Si2–N4", "group": "NH(Si)", "length_ang": 1.743, "bond_order": 0.74, "charge": -1.18, "hydrogen_bonds_accepted": 0, "angle_from_the_leaving_atom": 118}, {"atoms": "Si2–F7", "group": "F", "length_ang": 1.732, "bond_order": 0.46, "charge": -0.65, "hydrogen_bonds_accepted": 0, "angle_from_the_leaving_atom": 91}]}, {"point": "intermediate 2", "what": "an adduct", "molecules": "Si₂H₁₁N₄F + HF₂⁻ + 3 H₂O", "free_energy_at_25_C_kJ_per_mol": {"ωB97M-V": -49.8, "PBE0-D3(BJ)": -43.3, "r²SCAN-D4": -55.2, "LC-ωPBE-D3(BJ)": -44.4, "ωB97M-V in C-PCM": -32.3}, "energy_without_thermal_terms_by_ωB97M-V_kJ_per_mol": -133.2, "note": "It's the same molecule as intermediate 1, but for its conformer and any protons away from the centre, with a like group named as the one that leaves. So no saddle need be crossed between them.", "centre": "Si2", "centre's_charge": 1.76, "centre's_neighbours": [{"atoms": "Si2–N6", "group": "NH₃, which leaves", "length_ang": 2.003, "bond_order": 0.42, "charge": -0.77, "hydrogen_bonds_accepted": 0}, {"atoms": "Si2–N1", "group": "NH₂", "length_ang": 1.752, "bond_order": 0.75, "charge": -1.01, "hydrogen_bonds_accepted": 1, "angle_from_the_leaving_atom": 88}, {"atoms": "Si2–N3", "group": "NH₂", "length_ang": 1.758, "bond_order": 0.73, "charge": -1.0, "hydrogen_bonds_accepted": 1, "angle_from_the_leaving_atom": 88}, {"atoms": "Si2–N4", "group": "NH(Si)", "length_ang": 1.738, "bond_order": 0.74, "charge": -1.19, "hydrogen_bonds_accepted": 0, "angle_from_the_leaving_atom": 90}, {"atoms": "Si2–F8", "group": "F", "length_ang": 1.731, "bond_order": 0.47, "charge": -0.64, "hydrogen_bonds_accepted": 0, "angle_from_the_leaving_atom": 180}]}, {"point": "saddle 2", "what": "Between the two ends of its descents, Si2–N6 breaks and H23 moves from F7 to F9.", "unstable_mode_per_cm": "72i", "that_mode_mostly_changes": ["Si2–N6"], "free_energy_at_25_C_kJ_per_mol": {"ωB97M-V": -26.6, "PBE0-D3(BJ)": -16.3, "r²SCAN-D4": -28.0, "LC-ωPBE-D3(BJ)": -15.7, "ωB97M-V in C-PCM": -10.3}, "energy_without_thermal_terms_by_ωB97M-V_kJ_per_mol": -87.7, "centre": "Si2", "centre's_charge": 1.82, "centre's_neighbours": [{"atoms": "Si2–N6", "group": "NH₃, which leaves", "length_ang": 2.818, "bond_order": 0.1, "charge": -0.85, "hydrogen_bonds_accepted": 0}, {"atoms": "Si2–N1", "group": "NH₂", "length_ang": 1.706, "bond_order": 0.83, "charge": -1.04, "hydrogen_bonds_accepted": 0, "angle_from_the_leaving_atom": 79}, {"atoms": "Si2–N3", "group": "NH₂", "length_ang": 1.725, "bond_order": 0.78, "charge": -1.01, "hydrogen_bonds_accepted": 1, "angle_from_the_leaving_atom": 78}, {"atoms": "Si2–N4", "group": "NH(Si)", "length_ang": 1.724, "bond_order": 0.75, "charge": -1.19, "hydrogen_bonds_accepted": 1, "angle_from_the_leaving_atom": 81}, {"atoms": "Si2–F8", "group": "F", "length_ang": 1.651, "bond_order": 0.57, "charge": -0.61, "hydrogen_bonds_accepted": 0, "angle_from_the_leaving_atom": 174}], "other_changing_bonds": [{"atoms": "F7–H23", "length_ang": 1.165, "bond_order": 0.39}, {"atoms": "F9–H23", "length_ang": 1.121, "bond_order": 0.43}]}, {"point": "the products' complex", "molecules": "Si₂H₉N₃F₂ + NH₃ + F⁻ + 3 H₂O", "free_energy_at_25_C_kJ_per_mol": {"ωB97M-V": -109.1, "PBE0-D3(BJ)": -95.4, "r²SCAN-D4": -111.9, "LC-ωPBE-D3(BJ)": -99.7, "ωB97M-V in C-PCM": -86.9}, "energy_without_thermal_terms_by_ωB97M-V_kJ_per_mol": -184.9, "centre": "Si2", "centre's_charge": 1.84, "centre's_neighbours": [{"atoms": "Si2–N6", "group": "NH₃, which leaves", "length_ang": 4.443, "bond_order": 0, "charge": -0.85, "hydrogen_bonds_accepted": 1}, {"atoms": "Si2–N1", "group": "NH₂", "length_ang": 1.71, "bond_order": 0.83, "charge": -1.05, "hydrogen_bonds_accepted": 0}, {"atoms": "Si2–N3", "group": "NH₃", "length_ang": 1.969, "bond_order": 0.44, "charge": -0.78, "hydrogen_bonds_accepted": 0}, {"atoms": "Si2–N4", "group": "NH(Si)", "length_ang": 1.742, "bond_order": 0.72, "charge": -1.18, "hydrogen_bonds_accepted": 1}, {"atoms": "Si2–F7", "group": "F", "length_ang": 1.658, "bond_order": 0.56, "charge": -0.61, "hydrogen_bonds_accepted": 0}, {"atoms": "Si2–F9", "group": "F", "length_ang": 1.713, "bond_order": 0.49, "charge": -0.64, "hydrogen_bonds_accepted": 0}], "imaginary_modes_counted_as_real_per_cm": ["7i"]}], "barrier": {"at_25_C_kJ_per_mol": {"ωB97M-V": 23.2, "PBE0-D3(BJ)": 29.4, "r²SCAN-D4": 27.3, "LC-ωPBE-D3(BJ)": 28.8, "ωB97M-V in C-PCM": 34.9}, "range_over_the_methods_kJ_per_mol": 11.7, "that_range_as_percent_of_ωB97M-V's_barrier": 50, "by_ωB97M-V_it_runs": "from intermediate 2 to saddle 2", "its_parts_by_ωB97M-V_kJ_per_mol": {"energy_in_a_vacuum": 23.0, "the_continuum": 22.5, "zero_point_energy": -13.8, "thermal_enthalpy": 5.5, "minus_T_times_entropy": -13.9}, "the_same_rise_by_the_structures'_B3LYP-D4_kJ_per_mol": 19.7}, "rates": [{"celsius": 25, "barrier_by_ωB97M-V_kJ_per_mol": 23.2, "log10_of_the_rate_per_second_with_1_mol_per_L_of_etchant": {"ωB97M-V": 8.7, "PBE0-D3(BJ)": 7.6, "r²SCAN-D4": 8.0, "LC-ωPBE-D3(BJ)": 7.7, "ωB97M-V in C-PCM": 6.7}}, {"celsius": 80, "barrier_by_ωB97M-V_kJ_per_mol": 21.4, "log10_of_the_rate_per_second_with_1_mol_per_L_of_etchant": {"ωB97M-V": 9.7, "PBE0-D3(BJ)": 8.4, "r²SCAN-D4": 8.9, "LC-ωPBE-D3(BJ)": 8.9, "ωB97M-V in C-PCM": 6.2}}], "another_path": {"mechanism": "associative: the centre takes a new group, and the bond breaks afterwards", "points": ["the reactants' complex", {"point": "saddle 3", "what": "Between the two ends of its descents, Si2–F7 forms.", "unstable_mode_per_cm": "123i", "that_mode_mostly_changes": ["Si2–F7"], "free_energy_at_25_C_kJ_per_mol": {"ωB97M-V": 12.7, "PBE0-D3(BJ)": 21.6, "r²SCAN-D4": 10.4, "LC-ωPBE-D3(BJ)": 18.8, "ωB97M-V in C-PCM": 33.8}, "energy_without_thermal_terms_by_ωB97M-V_kJ_per_mol": -67.3, "centre": "Si2", "centre's_charge": 1.75, "centre's_neighbours": [{"atoms": "Si2–N6", "group": "NH₃, which leaves", "length_ang": 1.861, "bond_order": 0.52, "charge": -0.79, "hydrogen_bonds_accepted": 0}, {"atoms": "Si2–N1", "group": "NH₂", "length_ang": 1.73, "bond_order": 0.8, "charge": -1.06, "hydrogen_bonds_accepted": 0, "angle_from_the_leaving_atom": 102}, {"atoms": "Si2–N3", "group": "NH₂", "length_ang": 1.723, "bond_order": 0.81, "charge": -1.0, "hydrogen_bonds_accepted": 1, "angle_from_the_leaving_atom": 109}, {"atoms": "Si2–N4", "group": "NH(Si)", "length_ang": 1.709, "bond_order": 0.82, "charge": -1.17, "hydrogen_bonds_accepted": 0, "angle_from_the_leaving_atom": 110}, {"atoms": "Si2–F7", "group": "F", "length_ang": 2.299, "bond_order": 0.16, "charge": -0.66, "hydrogen_bonds_accepted": 2, "angle_from_the_leaving_atom": 76}]}, "intermediate 2", "saddle 2", "the products' complex"], "barrier_at_25_C_kJ_per_mol": {"ωB97M-V": 23.2, "PBE0-D3(BJ)": 30.7, "r²SCAN-D4": 27.3, "LC-ωPBE-D3(BJ)": 28.8, "ωB97M-V in C-PCM": 33.8}}, "net_reaction": {"about": "That bond's reaction with the neutral reagent, between separate molecules in the continuum with no explicit water, each at 1 mol/L but for water, which is pure. Against eight measured equilibria, ωB97M-V's net reactions are 28 kJ/mol (109%) too favourable for the four in which HF replaces a borate's OH, and 6 (47%) off on average for the rest. Against the NBS tables (Wagman et al., J. Phys. Chem. Ref. Data 11, Suppl. 2, 1982), ωB97M-V in SMD hydrates a lone HF 14 kJ/mol (43%) too weakly, and a water 4 kJ/mol (16%) too strongly, which by itself makes the side with HF too high.", "smiles": "F + N[Si](N)(N)N[SiH3] >> N + N[Si](N)(F)N[SiH3]", "free_energy_at_25_C_kJ_per_mol": {"ωB97M-V": -93.9, "PBE0-D3(BJ)": -90.0, "r²SCAN-D4": -98.1, "LC-ωPBE-D3(BJ)": -90.7, "CCSD(T)": -92.8, "ωB97M-V in C-PCM": -95.0}, "energy_without_thermal_terms_by_ωB97M-V_kJ_per_mol": -90.2}, "other_saddles_or_held_points": {"about": "These are the structures' own B3LYP-D4 energies, with no thermal terms, above the reactants' complex. None is on the paths above.", "list": [{"between": ["the products' complex", "an adduct"], "is_a_saddle": true, "energy_kJ_per_mol": -11.8, "changing_bonds_ang": ["Si–N 2.75"]}, {"between": ["an adduct", "an adduct"], "is_a_saddle": true, "energy_kJ_per_mol": -10.4, "changing_bonds_ang": ["Si–F 2.50"]}, {"between": ["the products' complex", "an adduct"], "is_a_saddle": true, "energy_kJ_per_mol": -9.8, "changing_bonds_ang": ["Si–N 3.23"]}, {"between": ["intermediate 2", "an adduct"], "is_a_saddle": true, "energy_kJ_per_mol": 6.4, "changing_bonds_ang": ["N–H 1.30", "F–H 1.34", "O–H 1.22", "O–H 1.07"]}, {"between": ["intermediate 1", "an adduct"], "is_a_saddle": true, "energy_kJ_per_mol": 16.2, "changing_bonds_ang": ["N–H 2.46", "F–H 1.04", "O–H 1.36"]}, {"between": ["the reactants' complex", "an adduct"], "is_a_saddle": true, "energy_kJ_per_mol": 38.0, "changing_bonds_ang": ["Si–F 2.36"]}]}, "starts_in_the_search": 9162, "series": ["Si–NH₂, with NH₂ or NHSiH₃ on the centre, in which what changes is the number of NHSiH₃ groups on the centre", "Si(NHSiH₃)(NH₂)₂–NH₂ with each etchant"], "structures_ang": {"the separate cluster": ["N -0.501 1.489 0.628", "Si 0.413 0.029 0.599", "N 2.025 0.571 0.354", "N 0.536 -1.035 1.945", "N -0.399 -0.903 -0.616", "Si -1.293 -0.331 -1.976", "H -0.137 2.301 1.121", "H -1.515 1.454 0.710", "H 2.795 -0.093 0.399", "H 2.219 1.297 -0.332", "H -0.263 -1.604 2.216", "H 1.068 -0.753 2.766", "H -0.229 -1.908 -0.598", "H -1.598 -1.494 -2.849", "H -0.539 0.672 -2.774", "H -2.581 0.309 -1.592"], "the reactants' complex": ["N -2.616 0.451 -0.250", "Si -1.063 0.972 -0.694", "N -1.196 2.502 -1.404", "N -0.011 0.042 -1.664", "Si 0.243 0.115 -3.372", "N -0.206 0.965 0.927", "F -0.154 -1.528 1.921", "F 2.485 1.626 0.517", "F 3.452 -0.432 0.792", "O 1.456 -2.076 -0.139", "O 2.179 -1.087 3.167", "O -2.727 -1.911 1.756", "H -2.741 -0.324 0.407", "H -3.367 0.473 -0.937", "H -0.413 2.965 -1.857", "H -1.922 3.160 -1.130", "H 0.499 -0.719 -1.189", "H 0.939 1.362 -3.790", "H 1.082 -1.047 -3.756", "H -1.036 0.062 -4.128", "H -0.184 -0.001 1.360", "H -0.660 1.585 1.607", "H 0.784 1.273 0.833", "H 2.966 0.649 0.638", "H 0.829 -1.970 0.616", "H 2.231 -1.538 0.131", "H 1.290 -1.274 2.783", "H 2.718 -0.860 2.381", "H -1.746 -1.793 1.870", "H -3.111 -1.641 2.603"], "saddle 1": ["N 0.991 1.310 -0.622", "Si 0.967 0.368 0.815", "N -0.787 -0.111 1.216", "N 1.967 -0.955 1.225", "Si 2.037 -2.575 0.615", "N 1.354 1.556 2.002", "F -2.928 1.043 -0.133", "F -4.965 0.850 1.005", "F 0.360 -1.265 -0.784", "O 1.534 -1.317 -3.140", "O -1.270 3.093 -0.689", "O -1.948 -0.672 -2.026", "H 0.951 2.488 1.933", "H 0.934 0.825 -1.513", "H -0.958 -1.091 0.967", "H -0.970 -0.007 2.220", "H 2.646 -0.748 1.958", "H 3.045 -3.235 1.501", "H 0.789 -3.359 0.777", "H 2.565 -2.733 -0.760", "H -4.079 0.934 0.511", "H -1.526 0.435 0.719", "H 1.722 2.021 -0.655", "H 1.464 1.290 2.978", "H 0.918 -0.836 -3.712", "H 1.102 -1.311 -2.248", "H -1.984 2.446 -0.498", "H -0.464 2.523 -0.680", "H -2.369 -0.049 -1.396", "H -1.099 -0.916 -1.587"], "intermediate 1": ["N -0.682 1.173 -0.295", "Si -0.672 -0.652 0.503", "N -1.714 -0.056 1.779", "N -1.301 -1.302 -0.986", "Si -1.610 -2.964 -1.319", "N 1.073 -0.517 0.675", "F -0.642 -2.238 1.197", "F 0.763 3.132 1.313", "F 2.543 2.829 -0.094", "O 1.579 1.541 -2.321", "O 2.233 -1.134 -1.759", "O -0.002 1.560 3.411", "H -1.616 1.459 -0.603", "H -0.348 1.897 0.360", "H -2.188 -0.766 2.334", "H -2.374 0.690 1.564", "H -1.486 -0.669 -1.761", "H -0.402 -3.828 -1.239", "H -2.643 -3.573 -0.439", "H -2.119 -3.042 -2.717", "H 1.796 -0.992 -0.865", "H 1.477 0.410 0.797", "H -0.062 1.241 -1.117", "H 1.484 -1.142 1.367", "H 1.851 0.602 -2.212", "H 1.982 2.005 -1.556", "H 1.642 -1.739 -2.232", "H 1.697 2.977 0.593", "H 0.339 2.155 2.709", "H -0.597 0.944 2.912"], "intermediate 2": ["N -2.193 1.017 0.907", "Si -0.476 0.670 0.937", "N 0.362 0.064 2.360", "N 0.441 0.824 -0.531", "Si 1.276 2.231 -1.057", "N -0.915 -1.224 0.458", "F 0.664 -1.458 -2.650", "F -0.098 2.307 1.353", "F -1.611 -1.441 -2.445", "O 1.717 -2.623 -0.387", "O 2.842 -0.722 1.335", "O -2.851 0.962 -1.886", "H -2.478 1.897 1.334", "H -2.851 0.289 1.181", "H 0.523 0.751 3.096", "H 0.033 -0.800 2.788", "H 0.522 0.031 -1.166", "H 0.396 3.409 -1.288", "H 1.914 1.898 -2.361", "H 2.360 2.676 -0.140", "H -1.394 -1.295 -0.450", "H -1.518 -1.681 1.148", "H -0.466 -1.454 -2.571", "H 1.983 -0.420 1.754", "H 2.171 -1.933 0.147", "H 1.433 -2.182 -1.215", "H 3.329 -1.163 2.047", "H -0.069 -1.805 0.370", "H -2.633 1.050 -0.923", "H -2.413 0.125 -2.146"], "saddle 2": ["N -1.129 1.974 1.878", "Si 0.050 0.858 1.353", "N 0.114 -0.813 1.779", "N 0.503 1.126 -0.289", "Si 0.036 2.505 -1.239", "N -2.246 -0.154 0.068", "F 0.852 -1.049 -2.244", "F 1.329 1.395 2.247", "F -1.265 -1.909 -2.302", "O 1.721 -2.339 0.006", "O 3.427 1.280 -0.283", "O -0.658 -3.861 -0.434", "H -1.009 2.433 2.778", "H -2.110 1.845 1.652", "H 0.486 -1.006 2.709", "H -0.739 -1.350 1.637", "H 0.608 0.280 -0.864", "H -1.427 2.596 -1.489", "H 0.720 2.402 -2.552", "H 0.462 3.754 -0.563", "H -2.722 0.637 -0.371", "H -2.957 -0.652 0.608", "H -0.229 -1.480 -2.295", "H 2.444 1.249 -0.227", "H 1.234 -1.776 0.662", "H 1.544 -1.889 -0.848", "H 3.713 1.426 0.631", "H -1.963 -0.777 -0.695", "H -0.999 -3.239 -1.110", "H 0.212 -3.467 -0.204"], "the products' complex": ["N 0.781 -1.871 1.792", "Si 1.108 -1.405 0.180", "N -0.828 -1.358 -0.180", "N 1.277 0.217 -0.432", "Si 2.775 0.991 -0.831", "N -0.690 1.041 -3.064", "F 1.180 -2.599 -0.968", "F -2.142 0.572 1.336", "F 2.800 -1.517 0.416", "O -2.153 -1.352 3.106", "O -2.412 1.907 -0.975", "O 0.132 1.766 1.934", "H -0.757 1.359 1.768", "H 1.531 -1.923 2.475", "H -1.030 -1.186 -1.168", "H -1.334 -0.631 0.367", "H 0.459 0.649 -0.862", "H 2.428 2.287 -1.473", "H 3.600 1.280 0.369", "H 3.617 0.226 -1.788", "H -0.387 0.067 -3.129", "H -1.264 -2.257 0.044", "H -0.135 -1.803 2.232", "H 0.148 1.615 -3.187", "H -2.174 -0.588 2.469", "H -1.884 -0.964 3.951", "H -1.278 1.216 -3.882", "H -1.762 1.538 -1.626", "H 0.688 1.322 1.266", "H -2.292 1.400 -0.138"], "saddle 3": ["N -2.175 0.634 -1.201", "Si -0.961 -0.059 -0.181", "N -0.383 1.332 0.653", "N -1.746 -1.432 0.469", "Si -1.138 -2.753 1.407", "N 0.310 -0.599 -1.428", "F 0.693 -1.000 1.109", "F -0.941 2.804 -3.135", "F 1.001 1.536 -3.035", "O 1.936 2.388 -0.650", "O 1.047 -0.247 3.611", "O 3.099 0.092 0.542", "H -2.742 0.009 -1.770", "H -1.934 1.461 -1.749", "H 0.106 1.192 1.534", "H -1.060 2.089 0.743", "H -2.737 -1.493 0.234", "H -2.303 -3.685 1.504", "H -0.052 -3.533 0.766", "H -0.770 -2.438 2.809", "H 0.601 0.185 -2.057", "H 1.150 -0.988 -0.989", "H -0.067 2.239 -3.104", "H -0.080 -1.329 -2.035", "H 1.735 2.148 -1.583", "H 1.109 2.114 -0.181", "H 0.889 -0.565 2.686", "H 0.354 -0.675 4.134", "H 2.803 0.913 0.092", "H 2.255 -0.340 0.804"]}, "run_times": ["search by a learned potential (OrbMol-v2) plus a model of solvation (30 atoms): 773 s on 32 vCPUs (AMD EPYC).", "convergence of saddles, with the descents to their ends, by B3LYP-D4 in C-PCM water, in PySCF, 10 runs (30 atoms): 441 to 1,149 s each on 8 vCPUs (AMD EPYC, Intel Xeon).", "relaxation of the lowest candidates by B3LYP-D4 in C-PCM water, in PySCF, 7 runs (30 atoms): 231 to 515 s each on 8 vCPUs (AMD EPYC, Intel Xeon).", "vibrations by B3LYP-D4 in C-PCM water, in PySCF, 7 runs (30 atoms): 677 to 897 s each on 32 vCPUs (AMD EPYC, Intel Xeon).", "def2-TZVPD single points in PySCF, in four functionals in SMD water, and in ωB97M-V also in C-PCM and a vacuum, 11 runs (30 atoms): 550 to 1,285 s each on 8 vCPUs (AMD EPYC, Intel Xeon).", "search by a learned potential (OrbMol-v2) plus a model of solvation, 3 runs (14 to 16 atoms): 185 to 416 s each on 16 vCPUs (AMD EPYC).", "relaxation of the lowest candidates by B3LYP-D4 in C-PCM water, in PySCF, 5 runs (2 to 16 atoms): 12 to 183 s each on 4 vCPUs (AMD EPYC, Intel Xeon).", "vibrations by B3LYP-D4 in C-PCM water, in PySCF, 2 runs (14 to 16 atoms): 147 to 174 s each on 16 vCPUs (AMD EPYC, Intel Xeon).", "vibrations by B3LYP-D4 in C-PCM water, in PySCF, 3 runs (2 to 14 atoms): 7 to 177 s each on 4 vCPUs (AMD EPYC).", "search by a learned potential (OrbMol-v2) plus a model of solvation, 2 runs (2 to 4 atoms): 11 to 14 s each on 4 vCPUs (AMD EPYC).", "def2-TZVPD single points in PySCF, in four functionals in SMD water, and in ωB97M-V also in C-PCM and a vacuum, 5 runs (2 to 16 atoms): 11 to 206 s each on 4 vCPUs (AMD EPYC)."]}